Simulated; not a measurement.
{"material": "amorphous SiO₂/largely crystalline HfO₂ with an oxide layer of 75% Nb and 25% Zr", "family": "dipole layers between amorphous silica and largely crystalline hafnia", "design": {"dopant": "Nb", "codopant": "Zr", "share": 25}, "added_cations_1e14_per_cm2": {"Nb": 5.44, "Zr": 1.81}, "method": "Learned potentials made this structure. NEP89 quenched the two films, and PET-MAD relaxed them, and then, with every mass set to 25 u, melted the middle of the stack at 5000 K, held it at 3200 K for 4.5 ps, cooled it to 1400 K in 9 ps and then to 100 K, and relaxed it. r²SCAN at 500 eV (PAW, Γ point, dipole correction) then relaxed it for up to 12 steps, towards 0.12 eV/Å. Atoms tagged 0 stayed where the potentials put them, and those tagged 2 moved as one body. The undoped stacks' and crystalline oxides' values were calculated beforehand in the DFT code, with the same PAW files. A threshold shift is the vacuum step of a blank, which is the same stack with a layer of HfO₂, less this stack's.", "check_against_measurements": "This method missed its check: for six elements, differences between mean shifts were 0.32 V off, where 0.25 was allowed and predicting no change gives 0.44. That supports a large change's direction, and not its size. The other quantities are unchecked. No measured shift was compared for Nb. No measured shift was compared for Zr.", "limits": "There is no silicon channel, gate metal or fixed charge, and the layer was put at the interface by hand. The potentials have no explicit long-range electrostatics. PET-MAD's energies favour large dipoles more than r²SCAN's do, so it probably exaggerates differences between layers. The slab's free faces can set its gap. The melt's height is fixed by an assumed volume for each oxide, which the added thickness mostly repeats.", "note": "This is one small glass. Its step scatters from glass to glass by 0.6 to 1.2 V, depending on the layer, so only the mean of many is a prediction. A state's shares are as the DFT code divides it among the atoms, and another division would give other shares.", "zero_of_the_shifts": "The blank only adds HfO₂ to HfO₂, which should shift nothing, yet its vacuum step lies 0.26 ± 0.05 V from that of the stack with no layer, for an unknown cause. So the zero of these shifts is unsure by about that much, and those from the blank were mostly more negative than the measured ones. This layer's mean shift is negative from the blank and positive from the stack with no layer, so the calculation doesn't show which way it moves a threshold.", "threshold_shift_of_all_cells_V": {"mean": -0.156, "standard_error": 0.06, "cells": 126, "mean_from_the_stack_with_no_layer": 0.112}, "r2SCAN": {"vacuum_step_hafnia_less_silica_eV": -1.933, "slab_gap_eV": 3.085, "highest_filled_state_shares": {"O": 0.95, "Si": 0.05, "Hf": 0.0, "Nb": 0.0, "Zr": 0.0}, "lowest_empty_state_shares": {"O": 0.32, "Si": 0.0, "Hf": 0.06, "Nb": 0.61, "Zr": 0.01}, "threshold_shift_V": 0.345, "largest_force_left_eV_per_angstrom": 0.11, "dopants": {"Nb": {"effective_coordination_number": 4.76, "oxygen_bond_angstrom": 1.92, "share_of_its_oxygens_on_Si": 0.24, "share_of_its_oxygens_on_Hf": 0.59}, "Zr": {"effective_coordination_number": 4.4, "oxygen_bond_angstrom": 2.024, "share_of_its_oxygens_on_Si": 0.44, "share_of_its_oxygens_on_Hf": 0.11}}, "Si_O_Si_bridges": 41, "oxygens_on_one_Si": 14, "O_O_bonds": 0}, "structure_from_the_learned_potentials": {"cell_angstrom": [10.5, 10.5, 30.0], "elements": "O Si O O Si O O O O O O O Si Si O O Si Si O O Si O O O O O O Si Si O Si Si O Si Si Si O Si O O O Si Si O O O O O Si Si O O Si Si O O O O O O Si O O O O Si O O O O Si O O O O Hf O O Hf O O O O O O O Hf O O O O O O Hf O O O O Hf O O O Hf Hf O O Hf Hf O O O O O O O O Hf O Hf O Hf Hf O Hf O Hf O Hf O Hf Hf O Hf O O Hf O Hf Hf O O Hf O Hf O O O O Nb O O O O O O O Nb Nb O Nb Nb O O O Zr O O Zr Nb O O", "tags": "111010100010011100000100100111111011000101011111000100100001010010110010122222112211112221212122112212111122211111121222122221212111212122211211111111111111111111111111111", "positions_angstrom": [[1.215, 2.791, 12.072], [1.701, 8.333, 12.001], [0.172, 1.217, 10.239], [10.174, 3.996, 5.457], [6.382, 2.897, 13.913], [6.128, 1.006, 5.935], [4.953, 2.081, 9.765], [4.032, 7.667, 8.558], [0.287, 7.834, 7.773], [8.171, 8.088, 8.123], [5.661, 1.781, 14.862], [9.475, 1.37, 5.848], [5.433, 10.312, 6.83], [3.842, 3.309, 9.582], [9.866, 9.026, 10.101], [9.051, 0.192, 12.036], [9.619, 8.668, 8.523], [2.504, 10.096, 7.091], [2.319, 4.42, 5.836], [2.261, 8.677, 6.289], [0.765, 8.012, 6.229], [6.871, 7.149, 10.122], [1.303, 0.606, 6.718], [10.314, 9.224, 5.618], [3.473, 0.548, 12.92], [5.412, 8.695, 6.512], [7.575, 3.194, 5.759], [9.606, 7.392, 13.214], [2.534, 5.266, 17.414], [4.119, 4.428, 10.781], [6.832, 6.988, 11.734], [7.654, 0.991, 11.966], [10.396, 3.891, 9.941], [4.936, 7.294, 7.254], [4.843, 4.803, 12.204], [0.898, 2.683, 10.482], [6.409, 2.52, 8.062], [6.594, 1.3, 9.123], [6.242, 6.45, 7.702], [2.343, 2.67, 9.757], [8.523, 5.543, 8.681], [10.276, 10.345, 11.01], [10.264, 0.127, 6.502], [7.596, 1.31, 10.332], [9.434, 6.355, 14.438], [2.962, 8.346, 13.05], [6.315, 5.476, 11.976], [5.783, 7.969, 12.45], [9.132, 2.937, 6.166], [0.816, 5.0, 6.09], [6.099, 10.469, 8.312], [2.204, 7.907, 10.513], [6.217, 2.586, 6.436], [9.75, 4.507, 8.555], [6.947, 4.08, 14.903], [9.269, 3.171, 7.77], [0.504, 5.069, 7.688], [4.152, 6.164, 6.378], [0.719, 6.55, 5.525], [4.253, 9.412, 10.71], [3.755, 4.588, 6.608], [5.016, 9.338, 14.58], [2.544, 9.824, 8.683], [3.454, 4.271, 8.172], [1.042, 9.852, 11.927], [7.463, 6.754, 8.694], [5.231, 3.396, 12.91], [7.598, 2.247, 12.991], [3.888, 0.28, 6.688], [4.923, 3.544, 6.11], [3.302, 8.694, 9.602], [9.679, 10.195, 7.965], [1.383, 0.76, 20.341], [2.732, 2.331, 22.523], [0.006, 2.323, 22.717], [4.136, 7.572, 23.013], [2.764, 0.574, 24.474], [8.016, 0.574, 24.474], [7.802, 2.323, 20.457], [9.143, 4.022, 20.765], [0.0, 5.819, 22.722], [8.01, 4.073, 24.488], [2.65, 0.823, 16.179], [9.326, 2.189, 18.966], [5.184, 0.768, 17.153], [2.401, 3.681, 17.19], [9.383, 4.069, 23.013], [2.76, 4.071, 24.483], [0.326, 0.568, 24.532], [5.517, 6.57, 15.654], [2.724, 5.817, 22.526], [3.677, 5.498, 18.648], [7.974, 5.817, 22.527], [5.225, 3.994, 19.133], [7.983, 2.333, 22.527], [0.007, 9.317, 22.714], [1.109, 9.241, 18.872], [6.601, 5.344, 18.465], [1.474, 2.322, 24.105], [8.013, 7.57, 24.478], [3.48, 9.819, 18.576], [5.572, 7.577, 24.543], [7.505, 9.141, 20.448], [10.28, 7.565, 19.1], [3.103, 2.978, 14.642], [9.002, 9.254, 19.04], [4.136, 4.074, 23.012], [6.725, 2.325, 24.11], [5.253, 9.322, 22.721], [0.287, 0.526, 17.263], [9.098, 7.54, 20.864], [6.581, 4.079, 20.687], [8.121, 1.161, 15.965], [3.875, 4.109, 20.854], [6.566, 7.423, 20.533], [0.322, 7.571, 24.538], [3.877, 2.461, 16.38], [5.576, 0.574, 24.535], [9.388, 7.568, 23.01], [5.569, 4.073, 24.542], [10.21, 0.365, 19.29], [4.142, 0.575, 23.009], [2.761, 7.57, 24.48], [6.72, 5.822, 24.113], [5.257, 2.326, 22.72], [2.626, 2.343, 20.445], [5.25, 5.825, 22.726], [2.591, 9.219, 20.387], [2.731, 9.321, 22.524], [2.591, 5.871, 20.371], [7.671, 5.819, 20.367], [1.372, 3.894, 20.126], [1.473, 9.318, 24.105], [10.286, 7.963, 17.037], [7.983, 9.321, 22.526], [10.25, 4.12, 18.898], [0.319, 4.069, 24.539], [9.393, 0.57, 23.008], [6.723, 9.322, 24.107], [3.928, 0.47, 20.819], [6.178, 9.52, 18.851], [1.469, 5.817, 24.109], [3.736, 7.573, 20.813], [6.303, 0.002, 15.72], [6.383, 2.237, 18.965], [8.124, 6.188, 16.542], [6.342, 0.129, 12.334], [0.278, 1.669, 14.65], [5.277, 0.56, 19.189], [1.282, 7.426, 20.487], [3.999, 5.746, 13.242], [2.575, 8.595, 15.987], [1.238, 5.793, 18.364], [5.208, 3.866, 17.002], [9.5, 8.743, 14.155], [9.98, 3.535, 16.932], [2.148, 9.85, 17.147], [8.966, 7.773, 15.781], [2.86, 6.052, 16.06], [6.542, 5.26, 16.386], [4.709, 9.667, 12.595], [8.374, 7.234, 12.182], [6.577, 0.561, 20.725], [9.093, 0.598, 20.944], [2.039, 1.82, 13.565], [0.536, 7.311, 12.458], [3.854, 2.256, 18.862], [3.813, 7.148, 14.66], [9.816, 1.824, 16.192], [7.529, 8.946, 16.088], [9.213, 5.826, 18.953]]}, "structure_after_r2SCAN": {"cell_angstrom": [10.5, 10.5, 30.0], "elements": "O Si O O Si O O O O O O O Si Si O O Si Si O O Si O O O O O O Si Si O Si Si O Si Si Si O Si O O O Si Si O O O O O Si Si O O Si Si O O O O O O Si O O O O Si O O O O Si O O O O Hf O O Hf O O O O O O O Hf O O O O O O Hf O O O O Hf O O O Hf Hf O O Hf Hf O O O O O O O O Hf O Hf O Hf Hf O Hf O Hf O Hf O Hf Hf O Hf O O Hf O Hf Hf O O Hf O Hf O O O O Nb O O O O O O O Nb Nb O Nb Nb O O O Zr O O Zr Nb O O", "tags": "111010100010011100000100100111111011000101011111000100100001010010110010122222112211112221212122112212111122211111121222122221212111212122211211111111111111111111111111111", "positions_angstrom": [[1.281, 2.677, 11.963], [1.675, 8.168, 11.926], [0.164, 1.111, 10.234], [10.174, 3.996, 5.457], [6.264, 2.595, 13.815], [6.128, 1.006, 5.935], [4.923, 2.005, 9.706], [4.032, 7.667, 8.558], [0.287, 7.834, 7.773], [8.171, 8.088, 8.123], [5.597, 1.436, 14.753], [9.475, 1.37, 5.848], [5.433, 10.312, 6.83], [3.782, 3.199, 9.488], [9.869, 8.954, 10.106], [9.078, 0.063, 12.053], [9.619, 8.668, 8.523], [2.504, 10.096, 7.091], [2.319, 4.42, 5.836], [2.261, 8.677, 6.289], [0.765, 8.012, 6.229], [6.82, 7.097, 10.105], [1.303, 0.606, 6.718], [10.314, 9.224, 5.618], [3.55, 0.255, 12.838], [5.412, 8.695, 6.512], [7.575, 3.194, 5.759], [9.594, 7.032, 13.072], [2.474, 4.657, 17.209], [3.968, 4.255, 10.732], [6.803, 6.684, 11.662], [7.639, 0.769, 11.976], [10.393, 3.831, 9.923], [4.936, 7.294, 7.254], [4.787, 4.511, 12.098], [0.89, 2.594, 10.389], [6.409, 2.52, 8.062], [6.594, 1.3, 9.123], [6.242, 6.45, 7.702], [2.284, 2.529, 9.574], [8.523, 5.543, 8.681], [10.287, 10.249, 11.018], [10.264, 0.127, 6.502], [7.534, 1.162, 10.372], [9.51, 5.951, 14.274], [2.958, 8.068, 12.924], [6.246, 5.173, 11.789], [5.8, 7.639, 12.463], [9.132, 2.937, 6.166], [0.816, 5.0, 6.09], [6.099, 10.469, 8.312], [2.13, 7.86, 10.404], [6.217, 2.586, 6.436], [9.75, 4.507, 8.555], [6.763, 3.819, 14.768], [9.269, 3.171, 7.77], [0.504, 5.069, 7.688], [4.152, 6.164, 6.378], [0.719, 6.55, 5.525], [4.285, 9.236, 10.681], [3.755, 4.588, 6.608], [4.93, 8.937, 14.509], [2.544, 9.824, 8.683], [3.454, 4.271, 8.172], [1.054, 9.73, 11.95], [7.463, 6.754, 8.694], [5.145, 3.077, 12.767], [7.549, 2.047, 12.957], [3.888, 0.28, 6.688], [4.923, 3.544, 6.11], [3.266, 8.655, 9.563], [9.679, 10.195, 7.965], [1.323, 0.14, 20.075], [2.691, 1.633, 22.277], [-0.034, 1.625, 22.472], [4.096, 6.874, 22.768], [2.724, -0.124, 24.228], [7.975, -0.123, 24.229], [7.764, 1.656, 20.208], [9.124, 3.339, 20.54], [-0.041, 5.121, 22.476], [7.969, 3.376, 24.243], [2.652, 0.255, 16.071], [9.281, 1.528, 18.708], [5.213, 0.166, 16.942], [2.348, 3.072, 17.009], [9.342, 3.372, 22.768], [2.719, 3.373, 24.238], [0.285, -0.13, 24.287], [5.348, 6.25, 15.691], [2.683, 5.119, 22.28], [3.621, 4.864, 18.443], [7.933, 5.119, 22.282], [5.189, 3.342, 18.942], [7.942, 1.635, 22.282], [-0.034, 8.62, 22.469], [1.062, 8.599, 18.68], [6.509, 4.802, 18.333], [1.433, 1.624, 23.86], [7.972, 6.872, 24.233], [3.431, 9.177, 18.335], [5.531, 6.879, 24.297], [7.466, 8.486, 20.211], [10.255, 6.889, 18.864], [3.048, 2.511, 14.518], [8.951, 8.578, 18.8], [4.095, 3.376, 22.767], [6.684, 1.627, 23.864], [5.212, 8.624, 22.476], [0.236, -0.088, 17.027], [9.072, 6.86, 20.626], [6.57, 3.409, 20.47], [8.119, 0.726, 15.663], [3.849, 3.427, 20.626], [6.539, 6.775, 20.38], [0.281, 6.873, 24.292], [3.878, 1.893, 16.187], [5.535, -0.124, 24.29], [9.347, 6.87, 22.765], [5.528, 3.376, 24.296], [10.153, -0.303, 19.046], [4.101, -0.122, 22.764], [2.72, 6.872, 24.235], [6.679, 5.125, 23.868], [5.216, 1.628, 22.475], [2.588, 1.675, 20.202], [5.209, 5.127, 22.481], [2.578, 8.534, 20.141], [2.69, 8.623, 22.279], [2.533, 5.201, 20.142], [7.637, 5.174, 20.151], [1.35, 3.237, 19.904], [1.432, 8.62, 23.86], [10.298, 7.377, 16.839], [7.942, 8.623, 22.28], [10.219, 3.47, 18.689], [0.278, 3.371, 24.294], [9.352, -0.128, 22.762], [6.682, 8.624, 23.862], [3.885, -0.204, 20.581], [6.105, 8.825, 18.64], [1.428, 5.12, 23.864], [3.705, 6.895, 20.571], [6.333, -0.448, 15.462], [6.352, 1.596, 18.736], [8.0, 5.766, 16.366], [6.43, -0.199, 12.449], [0.295, 1.188, 14.434], [5.239, -0.11, 18.944], [1.249, 6.765, 20.263], [3.968, 5.422, 13.165], [2.381, 8.055, 15.71], [1.18, 5.162, 18.178], [5.153, 3.342, 16.839], [9.375, 8.355, 14.017], [9.965, 2.982, 16.715], [2.049, 9.279, 16.937], [8.926, 7.294, 15.627], [2.766, 5.511, 15.896], [6.378, 4.885, 16.309], [4.732, 9.338, 12.547], [8.369, 6.79, 12.06], [6.527, -0.093, 20.49], [9.039, -0.096, 20.696], [2.016, 1.468, 13.322], [0.521, 7.113, 12.315], [3.825, 1.611, 18.626], [3.71, 6.761, 14.584], [9.825, 1.29, 15.965], [7.525, 8.526, 15.951], [9.16, 5.155, 18.717]]}, "run_times": ["melt and quench of 2 cells with the learned potential PET-MAD, 64 runs (171 atoms): 4,089 to 6,558 s each on 4 vCPUs (AMD EPYC).", "r²SCAN relaxation, 128 runs (171 atoms): 105 to 1,025 s each on 16 vCPUs (AMD EPYC, Intel Xeon).", "HSE06 single point, 4 runs (171 atoms): 503 to 756 s each on 16 vCPUs (AMD EPYC)."]}